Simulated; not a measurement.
{"formula": "Hg(BF4)Cl", "space_group": "C2/m", "property": "spin–orbit splittings at the band edges", "method": {"name": "r²SCAN with spin–orbit coupling", "program": "dft", "known_error": "In our tests on 11 semiconductors with no atom heavier than tellurium, r²SCAN's split-off energies were typically 5% under the measured ones (in Carrier and Wei, arXiv:cond-mat/0403409), while its gaps are usually too narrow, and its spin splittings have had only one test against measurement (Sakano et al., arXiv:1205.3005)."}, "notes": ["The bands, and so the gap, were made self-consistent with spin–orbit coupling, with no atom moved.", "The crystal has an inversion, which with time reversal keeps every level twofold, so no band's spins are split.", "Coordinates of k are in the reciprocal axes of the conventional cell.", "The remaining notes are on the crystal's structure and ground state.", "The gap of a halide in r²SCAN+rVV10 is typically 25 to 35% too narrow, by our tests."], "caution": "The crystal's structure or ground state is in some doubt; see the notes after the results.", "structure": {"cell": {"a": 8.141, "b": 6.999, "c": 9.33, "beta": 122.33}, "sites": [["Hg", "4i", 0.1747, 0, 0.2185], ["B", "4i", 0.2749, 0, 0.6051], ["Cl", "4i", 0.219, 0, 0.9872], ["F", "4i", 0.1199, 0, 0.4281], ["F", "4i", 0.5522, 0, 0.3904], ["F", "8j", 0.2441, 0.3371, 0.32]], "relaxed_in": "r²SCAN+rVV10", "starting_structure": "a calculated one from the Alexandria database"}, "values": {"r²SCAN_gap_without_the_coupling_eV": 2.92, "r²SCAN_gap_with_the_coupling_eV": 2.91, "valence_top_at": "zone-boundary point k = (1, 0, −1)", "conduction_bottom_at": "Γ", "valence_spin_splitting_meV": 0, "valence_spin_splitting_coefficient_α_eV_Å": 0, "conduction_spin_splitting_meV": 0, "conduction_spin_splitting_coefficient_α_eV_Å": 0}, "ground_state": {"method": "r²SCAN+rVV10", "program": "dft", "energy_above_hull_meV_per_atom": 7, "magnetic_order": "none"}, "notes_on_the_results": {"notes": ["Without the coupling, neither edge is a threefold level that lies clear of the other bands, so no split-off energy is given.", "The remaining notes are on the crystal's structure and ground state.", "The crystal's relaxation moved far from the starting structure."]}, "run_times": {"this_property": ["r²SCAN single point (14 atoms, 48 k-points): 15 s on 4 vCPUs (Intel Xeon).", "r²SCAN single point (14 atoms, 192 k-points): 10 s on 16 vCPUs (Intel Xeon).", "r²SCAN single point with band energies (14 atoms, 48 k-points, bands at 89 k-points): 9 s on 16 vCPUs (Intel Xeon).", "r²SCAN single point with band energies (14 atoms, 48 k-points, bands at 10 k-points): 11 s on 4 vCPUs (Intel Xeon).", "r²SCAN+SOC single point with band energies (14 atoms, 48 k-points, with a search for the band edges over many further k-points): 19 s on 16 vCPUs (Intel Xeon).", "Together these used 12 vCPU-minutes."]}}